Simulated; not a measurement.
{"formula": "ZnGaAlTe4", "space_group": "I-4", "property": "electronic permittivity and Born charges", "method": {"name": "HSE06 perturbation theory, with the ions held, on the structure from r²SCAN+rVV10", "program": "dft", "known_error": "In our tests of HSE06 on 19 crystals without moments, the electronic permittivity was typically 2% from the measured one, and at worst 35% too low."}, "notes": ["The indices and the reflectance, at normal incidence, hold well below the gap and above the vibrations, and the polarisability is by Clausius and Mossotti's relation. A single permittivity is a mean over directions, and the single index and the reflectance follow from the mean electronic permittivity. The principal indices are listed lowest first, and the birefringence is their spread.", "Tensors have x along a and y in the plane of a and b, and a Born tensor is that of the atom at its site's listed position, with a row for each direction of the field.", "The structure's stability wasn't tested in HSE06.", "The values leave out spin–orbit coupling.", "The remaining notes are on the crystal's structure and ground state.", "The gap in r²SCAN+rVV10 is typically 20 to 30% too narrow, by our tests.", "With spin–orbit coupling a gap in r²SCAN+rVV10 is usually too narrow, so it needn't be nearer the real one than the gap without."], "caution": "Some of these results are doubtful; see the notes after them.", "values": {"electronic_permittivity": 7.79, "refractive_index": 2.79, "principal_refractive_indices": [2.782, 2.782, 2.808], "birefringence": 0.026, "reflectance_below_the_gap": 0.223, "electronic_polarisability_Å3_per_formula_unit": 35.1, "electronic_permittivity_tensor": [[7.74, 0, 0], [0, 7.74, 0], [0, 0, 7.89]], "born_charges_e": [{"site": "Zn", "mean": 2.06, "tensor": [[2.15, -0.37, 0], [0.37, 2.15, 0], [0, 0, 1.89]]}, {"site": "Ga", "mean": 2.58, "tensor": [[2.4, -0.08, 0], [0.08, 2.4, 0], [0, 0, 2.93]]}, {"site": "Al", "mean": 2.42, "tensor": [[2.44, 0.64, 0], [-0.64, 2.44, 0], [0, 0, 2.36]]}, {"site": "Te", "mean": -1.76, "tensor": [[-1.85, -0.47, -0.48], [-0.37, -1.65, 0.39], [-0.35, 0.32, -1.8]]}]}, "structure": {"cell": {"a": 5.985, "c": 11.837}, "sites": [["Zn", "2a", 0, 0, 0], ["Ga", "2c", 0, 0.5, 0.25], ["Al", "2b", 0, 0, 0.5], ["Te", "8g", 0.2341, 0.263, 0.6328]], "relaxed_in": "r²SCAN+rVV10", "starting_structure": "a calculated one from the Open Quantum Materials Database"}, "ground_state": {"method": "r²SCAN+rVV10", "program": "dft", "energy_above_hull_meV_per_atom": 1, "magnetic_order": "none"}, "notes_on_the_results": {"notes": ["Where the gap without exact exchange is narrow or closed, as it is here, HSE06's electronic permittivity can be far off."]}, "run_times": {"this_property": ["HSE06 single point (7 atoms, 3×3×3 k-mesh): 13 s on 16 vCPUs (AMD EPYC).", "HSE06 DFPT permittivity and Born charges with their ground state (7 atoms, 3×3×3 k-mesh, further k-points of its own for the field's response): 2.1 min on 16 vCPUs (AMD EPYC).", "Together these used 38 vCPU-minutes."]}}